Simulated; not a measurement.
{"material": "CaZr₀.₅Hf₀.₅O₃/BaTi₀.₂₅Ge₀.₇₅O₃ on CaZr₀.₅Hf₀.₅O₃(001)", "family": "junctions of perovskite oxides", "design": {"substrate": "CaZr0.5Hf0.5O3", "face": "001", "first": "CaZr0.5Hf0.5O3", "second": "BaTi0.25Ge0.75O3"}, "junction": "CaZr₀.₅Hf₀.₅O₃/BaTi₀.₂₅Ge₀.₇₅O₃ on CaZr₀.₅Hf₀.₅O₃(001)", "structure": "perovskite", "substrate": "CaZr₀.₅Hf₀.₅O₃", "face": "(001)", "method": {"program": "dft", "version": "0.2.0 for most permittivities and relaxations of superlattices", "settings": "PAW at 520 eV. Each layer is relaxed in r²SCAN as a strained bulk crystal. Its band edges are those of a dielectric-dependent hybrid, which is PBE0 with its share of exact exchange set once to the inverse of the layer's electronic permittivity in r²SCAN. r²SCAN adds the shifts from a finer k-mesh and from spin–orbit coupling. The potentials at the atoms of an r²SCAN superlattice line up the two layers, whose middles are held while the interfaces relax, and the barriers are the mean of its two interfaces'."}, "check_against_measurements": {"summary": "The barrier for holes was compared with five measured junctions (Schafranek et al., 2011; Treske et al., 2015; Baniecki et al., 2017; Kim et al., 2019; Hoffmann et al., 2026), which are too few for a verdict. Two of the five are photoemission values that their authors think 0.3 and 0.4 eV too small, and two more junctions were left out since laboratories disagree. Its mean error was 0.58 eV in a value, more than the measured values' mean size of 0.34 eV, and 0.43 eV in a change between two junctions, which beats predicting no change (0.73 eV) only through one of the five. Two barriers calculated as 1.1 eV were measured as 0.16 and 0.30 eV, and one calculated as −0.54 eV as 0.15 eV. HSE06, which hadn't been chosen beforehand, did better on the same five, with 0.37 eV in a value and 0.16 eV in a change. The barrier for electrons did worse than predicting no change, with a mean error of 1.2 eV on six junctions, whose values were derived from valence offsets and gaps, or from tunnelling fits that their authors call underestimates (Kim et al., 2017 and 2019; Cho et al., 2021). Alloys and the gaps are unchecked.", "properties": {"barrier for holes": {"bar": "missed, with too few cases, an error in a change of 0.43 eV, against a bar of 0.35 and 0.73 for predicting no change, and an error in a value of 0.58 eV, against a bar of 0.17", "least_change_taken_as_resolved": "0.75 eV"}}, "failed": {"barrier for electrons": "an error in a change of 0.83 eV, against a bar of 0.13 and 0.27 for predicting no change"}}, "warnings": "An alloy is one small ordered cell, the interfaces are undoped, and the atoms don't vibrate. Whether a layer could be grown, or would relax its strain, separate or take another structure, is untested. Each bulk layer keeps a centre of inversion, so a ferroelectric is calculated unpolarised. The superlattice's free planes can polarise. In five junctions with a titanate, barring their moves in the plane changed the r²SCAN line-up by up to 0.05 eV. Relaxed in the DFT code's r²SCAN, eleven alloys' lattice constants lay from 0.1% below to 0.8% above the interpolated ones, so an alloy's strains can be out by that much. Two B cations in equal amounts are in rock-salt order, whose gap may be far from a random alloy's. The layers share an AO plane at one interface and a BO₂ plane at the other, and the barriers are the mean of the two. Those planes leave no charge even where the cations' valences differ, so any electron gas is left out.", "definitions": "The barrier for electrons is the second layer's conduction edge less the first's, and that for holes is the first's valence edge less the second's. Of the four methods, the last is the result, and the only one that the check against measurements speaks of. The substrate only sets the lattice in the plane. Strain is positive under tension, against a lattice that in an alloy is interpolated linearly between calculated ones.", "barriers_from_the_first_layer_into_the_second_eV": {"r²SCAN": {"electrons": -2.453, "holes": -0.401}, "HSE06": {"electrons": -2.631, "holes": -0.301}, "dielectric-dependent hybrid": {"electrons": -2.807, "holes": -0.601}, "that hybrid with spin–orbit coupling": {"electrons": -2.795, "holes": -0.577}}, "calculated_alignment": "straddling (type I)", "layers": [{"material": "CaZr₀.₅Hf₀.₅O₃", "is_an_ordered_model_of_an_alloy": true, "strains_along_the_cell_vectors_in_the_plane_percent": [0.0, 0.0], "principal_strains_in_the_plane_percent": [-0.0, -0.0], "strain_along_the_growth_percent": -0.04, "mean_bonds_A": {"Zr–O": 2.098, "Hf–O": 2.083}, "mean_B_O_B_angles_degrees": {"in the plane": 146.7, "across the plane": 145.0}, "electronic_permittivity_r2scan": 4.18, "share_of_exact_exchange": 0.24, "orbitals_of_the_edges_r2scan": {"valence": {"O 2p": 0.987}, "conduction": {"O 2p": 0.035, "Zr 4d": 0.581, "Hf 5d": 0.384}}, "gap_eV": {"r²SCAN": 4.69, "HSE06": 5.773, "dielectric-dependent hybrid": 6.43, "that hybrid with spin–orbit coupling": 6.391}, "structure_before_relaxing_A": {"symbols": ["O", "O", "O", "O", "O", "O", "O", "O", "O", "O", "O", "O", "Zr", "Hf", "Hf", "Zr", "Ca", "Ca", "Ca", "Ca"], "cell": [[5.656, 0.0, 0.0], [0.0, 5.656, 0.0], [0.0, 0.0, 7.999]], "positions": [[1.2726, 1.5554, -0.19997], [4.1006, 1.2726, 0.19997], [1.5554, 4.3834, -0.19997], [4.3834, 4.1006, 0.19997], [0.282807, 0.0, 1.99975], [2.545193, 2.828, 1.99975], [1.2726, 1.5554, 4.19947], [4.1006, 1.2726, 3.79953], [1.5554, 4.3834, 4.19947], [4.3834, 4.1006, 3.79953], [-0.282807, 0.0, 5.99925], [3.110807, 2.828, 5.99925], [0.0, 0.0, 0.0], [2.828, 2.828, 0.0], [0.0, 0.0, 3.9995], [2.828, 2.828, 3.9995], [2.828, 0.0, 1.99975], [0.0, 2.828, 1.99975], [2.828, 0.0, 5.99925], [0.0, 2.828, 5.99925]]}, "structure_after_relaxing_A": {"symbols": ["O", "O", "O", "O", "O", "O", "O", "O", "O", "O", "O", "O", "Zr", "Hf", "Hf", "Zr", "Ca", "Ca", "Ca", "Ca"], "cell": [[5.656, 0.0, 0.0], [0.0, 5.656, 0.0], [-0.003734, 0.0, 7.995784]], "positions": [[1.131461, 1.702135, 7.553376], [3.949447, 1.134265, 0.443751], [1.702819, 4.521735, 7.552032], [4.520805, 3.953865, 0.442408], [0.590421, 0.21919, 2.007662], [2.235712, 3.04719, 1.99023], [1.11958, 1.693735, 4.441643], [3.961328, 1.125865, 3.555484], [1.690938, 4.530135, 4.4403], [4.532686, 3.962265, 3.55414], [5.061845, -0.21919, 5.988122], [3.416555, 2.60881, 6.005554], [-0.0, 0.0, -0.0], [2.828, 2.828, -0.0], [-0.001867, 0.0, 3.997892], [2.826133, 2.828, 3.997892], [2.886439, -0.257607, 1.997793], [-0.060305, 2.570393, 2.000099], [2.765828, 0.257607, 5.997991], [0.056572, 3.085607, 5.995685]]}}, {"material": "BaTi₀.₂₅Ge₀.₇₅O₃", "is_an_ordered_model_of_an_alloy": true, "strains_along_the_cell_vectors_in_the_plane_percent": [1.58, 1.58], "principal_strains_in_the_plane_percent": [1.58, 1.58], "strain_along_the_growth_percent": -1.43, "mean_bonds_A": {"Ti–O": 2.015, "Ge–O": 1.968}, "mean_B_O_B_angles_degrees": {"in the plane": 180.0, "across the plane": 180.0}, "electronic_permittivity_r2scan": 5.17, "share_of_exact_exchange": 0.193, "orbitals_of_the_edges_r2scan": {"valence": {"O 2p": 0.998}, "conduction": {"O 2s": 0.166, "O 2p": 0.244, "Ti 4s": 0.032, "Ti 3d": 0.015, "Ge 4s": 0.525, "Ba 6s": 0.011}}, "gap_eV": {"r²SCAN": 1.836, "HSE06": 2.841, "dielectric-dependent hybrid": 3.022, "that hybrid with spin–orbit coupling": 3.02}, "structure_before_relaxing_A": {"symbols": ["O", "O", "O", "O", "O", "O", "O", "O", "O", "O", "O", "O", "Ti", "Ge", "Ge", "Ge", "Ba", "Ba", "Ba", "Ba"], "cell": [[5.656, 0.0, 0.0], [0.0, 5.656, 0.0], [0.0, 0.0, 7.800264]], "positions": [[1.2726, 1.5554, -0.195015], [4.1006, 1.2726, 0.195015], [1.5554, 4.3834, -0.195015], [4.3834, 4.1006, 0.195015], [0.282788, 0.0, 1.950066], [2.545212, 2.828, 1.950066], [1.2726, 1.5554, 4.095147], [4.1006, 1.2726, 3.705117], [1.5554, 4.3834, 4.095147], [4.3834, 4.1006, 3.705117], [-0.282788, 0.0, 5.850198], [3.110788, 2.828, 5.850198], [0.0, 0.0, 0.0], [2.828, 2.828, 0.0], [0.0, 0.0, 3.900132], [2.828, 2.828, 3.900132], [2.828, 0.0, 1.950066], [0.0, 2.828, 1.950066], [2.828, 0.0, 5.850198], [0.0, 2.828, 5.850198]]}, "structure_after_relaxing_A": {"symbols": ["O", "O", "O", "O", "O", "O", "O", "O", "O", "O", "O", "O", "Ti", "Ge", "Ge", "Ge", "Ba", "Ba", "Ba", "Ba"], "cell": [[5.656, 0.0, 0.0], [0.0, 5.656, 0.0], [2.8e-05, 2e-06, 7.761611]], "positions": [[1.436303, 1.436276, 7.76163], [4.220017, 1.436016, 4e-06], [1.436012, 4.219986, 7.761607], [4.219726, 4.219727, -1.9e-05], [-2.1e-05, -8e-06, 1.984379], [2.828002, 2.828006, 1.961555], [1.415684, 1.41566, 3.880797], [4.240542, 1.415515, 3.880786], [1.415486, 4.240487, 3.880825], [4.240344, 4.240342, 3.880814], [5.65605, 1e-05, 5.777232], [2.828026, 2.827996, 5.800056], [0.0, -0.0, 0.0], [2.828, 2.828, 0.0], [1.4e-05, 1e-06, 3.880806], [2.828014, 2.828001, 3.880806], [2.828, -7e-06, 1.961358], [1.4e-05, 2.828011, 1.961324], [2.828028, 9e-06, 5.800253], [1.5e-05, 2.827991, 5.800287]]}}], "superlattice": {"thicknesses_A": {"BaTi₀.₂₅Ge₀.₇₅O₃": 21.3, "CaZr₀.₅Hf₀.₅O₃": 26.0}, "atoms_held": [1, 3, 6, 8, 11, 14, 17, 20, 23, 26, 29, 31, 34, 36, 39, 42, 45, 48, 51, 53, 56, 59, 63, 66, 70, 73, 76, 79, 82, 85, 89, 92, 95, 98, 102, 105, 108, 111, 115, 118], "structure_before_relaxing_A": {"symbols": ["O", "O", "O", "O", "O", "O", "O", "O", "O", "O", "O", "O", "O", "O", "O", "O", "O", "O", "O", "O", "O", "O", "O", "O", "O", "O", "O", "O", "O", "O", "O", "O", "O", "Ti", "Ti", "Ti", "Ge", "Ge", "Ge", "Ge", "Ge", "Ge", "Ge", "Ge", "Ba", "Ba", "Ba", "Ba", "Ba", "Ba", "Ba", "Ba", "Ba", "Ba", "Ba", "O", "O", "O", "O", "O", "O", "O", "O", "O", "O", "O", "O", "O", "O", "O", "O", "O", "O", "O", "O", "O", "O", "O", "O", "O", "O", "O", "O", "O", "O", "O", "O", "O", "O", "O", "O", "O", "O", "O", "Zr", "Zr", "Zr", "Hf", "Hf", "Hf", "Hf", "Hf", "Hf", "Hf", "Zr", "Zr", "Zr", "Ca", "Ca", "Ca", "Ca", "Ca", "Ca", "Ca", "Ca", "Ca", "Ca", "Ca", "Ca", "Ca"], "cell": [[5.656, 0.0, 0.0], [0.0, 5.656, 0.0], [-0.012058, 6e-06, 47.330728]], "positions": [[1.436275, 1.436274, 1.9e-05], [1.436303, 1.436276, 7.76163], [1.436331, 1.436278, 15.523241], [4.220045, 1.436018, 7.761615], [4.220073, 1.43602, 15.523226], [1.435984, 4.219984, -4e-06], [1.436012, 4.219986, 7.761607], [1.43604, 4.219988, 15.523218], [4.219754, 4.219729, 7.761592], [4.219782, 4.219731, 15.523203], [-2.1e-05, 5.655992, 1.984379], [7e-06, 5.655994, 9.74599], [3.5e-05, 5.655996, 17.507601], [2.828002, 2.828006, 1.961555], [2.82803, 2.828008, 9.723166], [2.828058, 2.82801, 17.484777], [1.415684, 1.41566, 3.880797], [1.415712, 1.415662, 11.642408], [1.41574, 1.415664, 19.404019], [4.240542, 1.415515, 3.880786], [4.24057, 1.415517, 11.642397], [4.240598, 1.415519, 19.404008], [1.415486, 4.240487, 3.880825], [1.415514, 4.240489, 11.642436], [1.415542, 4.240491, 19.404047], [4.240344, 4.240342, 3.880814], [4.240372, 4.240344, 11.642425], [4.2404, 4.240346, 19.404036], [5e-05, 1e-05, 5.777232], [7.8e-05, 1.2e-05, 13.538843], [2.828026, 2.827996, 5.800056], [2.828054, 2.827998, 13.561667], [2.828082, 2.828, 21.323278], [-0.0, -0.0, -0.0], [2.8e-05, 2e-06, 7.761611], [5.6e-05, 4e-06, 15.523222], [2.828028, 2.828002, 7.761611], [2.828056, 2.828004, 15.523222], [1.4e-05, 1e-06, 3.880806], [4.2e-05, 3e-06, 11.642417], [7e-05, 5e-06, 19.404028], [2.828014, 2.828001, 3.880806], [2.828042, 2.828003, 11.642417], [2.82807, 2.828005, 19.404028], [2.828, 5.655993, 1.961358], [2.828028, 5.655995, 9.722969], [2.828056, 5.655997, 17.48458], [1.4e-05, 2.828011, 1.961324], [4.2e-05, 2.828013, 9.722935], [7e-05, 2.828015, 17.484546], [2.828028, 9e-06, 5.800253], [2.828056, 1.1e-05, 13.561864], [1.5e-05, 2.827991, 5.800287], [4.3e-05, 2.827993, 13.561898], [7.1e-05, 2.827995, 21.323509], [1.134338, 1.70214, 22.900968], [1.130604, 1.70214, 30.896752], [1.12687, 1.70214, 38.892536], [3.94859, 1.134271, 23.787127], [3.944856, 1.13427, 31.782911], [3.941122, 1.13427, 39.778695], [3.949447, 1.134265, 0.443751], [1.705696, 4.52174, 22.899624], [1.701962, 4.52174, 30.895408], [1.698228, 4.52174, 38.891192], [4.519948, 3.95387, 23.785784], [4.516214, 3.95387, 31.781568], [4.51248, 3.95387, 39.777352], [4.520805, 3.953865, 0.442408], [0.589564, 0.219196, 25.351038], [0.58583, 0.219196, 33.346822], [0.582096, 0.219196, 41.342606], [2.234855, 3.047196, 25.333606], [2.231121, 3.047196, 33.32939], [2.227387, 3.047195, 41.325174], [1.118723, 1.69374, 27.785019], [1.114989, 1.69374, 35.780803], [1.111255, 1.69374, 43.776587], [3.960471, 1.12587, 26.89886], [3.956737, 1.12587, 34.894644], [3.953003, 1.125871, 42.890428], [1.690081, 4.53014, 27.783676], [1.686347, 4.53014, 35.77946], [1.682613, 4.53014, 43.775244], [4.531829, 3.96227, 26.897516], [4.528095, 3.96227, 34.8933], [4.524361, 3.96227, 42.889084], [5.064722, 5.436816, 21.335714], [5.060988, 5.436816, 29.331498], [5.057254, 5.436816, 37.327282], [5.05352, 5.436816, 45.323066], [3.415698, 2.608816, 29.34893], [3.411964, 2.608816, 37.344714], [3.40823, 2.608816, 45.340498], [-0.000857, 6e-06, 23.343376], [-0.004591, 6e-06, 31.33916], [-0.008325, 6e-06, 39.334944], [2.827143, 2.828005, 23.343376], [2.823409, 2.828005, 31.33916], [2.819675, 2.828005, 39.334944], [2.828, 2.828, 0.0], [-0.002724, 6e-06, 27.341268], [-0.006458, 6e-06, 35.337052], [-0.010192, 6e-06, 43.332836], [2.825276, 2.828005, 27.341268], [2.821542, 2.828005, 35.337052], [2.817808, 2.828005, 43.332836], [2.885582, 5.398398, 25.341169], [2.881848, 5.398398, 33.336953], [2.878114, 5.398399, 41.332737], [5.594838, 2.570398, 25.343475], [5.591104, 2.570398, 33.339259], [5.58737, 2.570398, 41.335043], [2.768705, 0.257613, 21.345583], [2.764971, 0.257613, 29.341367], [2.761237, 0.257613, 37.337151], [2.757503, 0.257613, 45.332935], [0.055715, 3.085612, 29.339061], [0.051981, 3.085612, 37.334845], [0.048247, 3.085612, 45.330629]]}, "structure_after_relaxing_A": {"symbols": ["O", "O", "O", "O", "O", "O", "O", "O", "O", "O", "O", "O", "O", "O", "O", "O", "O", "O", "O", "O", "O", "O", "O", "O", "O", "O", "O", "O", "O", "O", "O", "O", "O", "Ti", "Ti", "Ti", "Ge", "Ge", "Ge", "Ge", "Ge", "Ge", "Ge", "Ge", "Ba", "Ba", "Ba", "Ba", "Ba", "Ba", "Ba", "Ba", "Ba", "Ba", "Ba", "O", "O", "O", "O", "O", "O", "O", "O", "O", "O", "O", "O", "O", "O", "O", "O", "O", "O", "O", "O", "O", "O", "O", "O", "O", "O", "O", "O", "O", "O", "O", "O", "O", "O", "O", "O", "O", "O", "O", "Zr", "Zr", "Zr", "Hf", "Hf", "Hf", "Hf", "Hf", "Hf", "Hf", "Zr", "Zr", "Zr", "Ca", "Ca", "Ca", "Ca", "Ca", "Ca", "Ca", "Ca", "Ca", "Ca", "Ca", "Ca", "Ca"], "cell": [[5.656, 0.0, 0.0], [0.0, 5.656, 0.0], [-0.012058, 6e-06, 47.330728]], "positions": [[1.275494, 1.464423, -0.367093], [1.436303, 1.436276, 7.76163], [1.448181, 1.450099, 15.524928], [4.220045, 1.436018, 7.761615], [4.237333, 1.428489, 15.526707], [1.469329, 4.372047, 46.94588], [1.436012, 4.219986, 7.761607], [1.442797, 4.213526, 15.51993], [4.219754, 4.219729, 7.761592], [4.225944, 4.219898, 15.521489], [0.126377, 5.630668, 1.997059], [7e-06, 5.655994, 9.74599], [-0.0268, 5.637587, 17.495145], [2.712247, 2.800881, 2.010812], [2.82803, 2.828008, 9.723166], [2.827228, 2.828698, 17.473932], [1.492101, 1.445067, 3.92826], [1.415712, 1.415662, 11.642408], [1.300743, 1.204033, 19.496152], [4.354491, 1.280786, 3.863133], [4.24057, 1.415517, 11.642397], [4.148624, 1.436741, 19.303648], [1.347239, 4.261686, 3.926717], [1.415514, 4.240489, 11.642436], [1.597959, 4.133045, 19.509852], [4.119424, 4.098122, 3.867204], [4.240372, 4.240344, 11.642425], [4.277841, 4.296442, 19.364539], [0.018373, -0.015422, 5.791326], [7.8e-05, 1.2e-05, 13.538843], [2.814537, 2.810242, 5.827314], [2.828054, 2.827998, 13.561667], [2.992978, 2.630196, 21.246689], [-0.075962, 0.03493, -0.164016], [2.8e-05, 2e-06, 7.761611], [-0.056868, 0.004471, 15.522794], [2.828028, 2.828002, 7.761611], [2.805871, 2.835195, 15.518552], [0.091739, 0.075609, 3.867398], [4.2e-05, 3e-06, 11.642417], [-0.153365, 0.118485, 19.412104], [2.734843, 2.898819, 3.911746], [2.828042, 2.828003, 11.642417], [2.958517, 2.935429, 19.405568], [2.86498, 5.64545, 1.995576], [2.828028, 5.655995, 9.722969], [2.755723, 5.666766, 17.458897], [-0.042064, 2.821702, 1.993438], [4.2e-05, 2.828013, 9.722935], [0.054222, 2.847578, 17.472112], [2.860844, 0.004499, 5.819768], [2.828056, 1.1e-05, 13.561864], [-0.036642, 2.83317, 5.819287], [4.3e-05, 2.827993, 13.561898], [0.069971, 2.88423, 21.265722], [1.153864, 1.740158, 23.256783], [1.130604, 1.70214, 30.896752], [1.133, 1.70294, 38.876149], [4.042495, 1.197166, 23.706989], [3.944856, 1.13427, 31.782911], [3.948894, 1.153041, 39.779036], [4.185126, 1.257786, 0.069546], [1.844783, 4.629081, 22.934524], [1.701962, 4.52174, 30.895408], [1.690391, 4.524165, 38.873894], [4.560514, 3.977137, 23.743572], [4.516214, 3.95387, 31.781568], [4.501685, 3.974121, 39.784364], [4.390077, 4.163242, 0.04986], [0.588972, 0.131926, 25.374305], [0.58583, 0.219196, 33.346822], [0.601325, 0.241874, 41.325063], [2.310952, 3.108588, 25.342203], [2.231121, 3.047196, 33.32939], [2.2042, 3.072145, 41.298768], [1.148855, 1.680683, 27.760554], [1.114989, 1.69374, 35.780803], [1.048788, 1.77998, 43.728306], [3.976945, 1.113904, 26.880263], [3.956737, 1.12587, 34.894644], [3.962703, 1.163891, 42.866653], [1.696886, 4.508112, 27.826709], [1.686347, 4.53014, 35.77946], [1.731802, 4.608161, 43.733705], [4.585381, 3.926647, 26.936704], [4.528095, 3.96227, 34.8933], [4.514471, 4.006464, 42.901665], [5.333023, 5.670589, 21.261138], [5.059768, 5.441229, 29.339962], [5.057254, 5.436816, 37.327282], [5.177046, 5.533996, 45.316647], [3.431701, 2.599247, 29.356159], [3.411964, 2.608816, 37.344714], [3.317572, 2.64225, 45.277441], [0.081979, -0.020964, 23.375191], [-0.004591, 6e-06, 31.33916], [-0.007138, 0.010779, 39.32156], [2.841056, 2.837274, 23.371736], [2.823409, 2.828005, 31.33916], [2.816844, 2.837844, 39.320255], [2.823935, 2.860857, -0.095089], [0.009507, -0.011047, 27.358156], [-0.006458, 6e-06, 35.337052], [0.019652, 0.022224, 43.29095], [2.862734, 2.840725, 27.352663], [2.821542, 2.828005, 35.337052], [2.781886, 2.836585, 43.283612], [2.914214, 5.445897, 25.267615], [2.881848, 5.398398, 33.336953], [2.895753, 5.40905, 41.3303], [5.655937, 2.557569, 25.335028], [5.591104, 2.570398, 33.339259], [5.565659, 2.586007, 41.342869], [2.790563, 0.118784, 21.082176], [2.768351, 0.260005, 29.345653], [2.761237, 0.257613, 37.337151], [2.783867, 0.200849, 45.395615], [0.0762, 3.084019, 29.318739], [0.051981, 3.085612, 37.334845], [-0.018369, 3.054058, 45.384914]]}}, "run_times": ["r²SCAN relaxation of a strained layer in the DFT code, 4 runs (20 atoms): 58 to 188 s each on 16 vCPUs (AMD EPYC, Intel Xeon).", "r²SCAN bands and permittivity of a strained layer in the DFT code, 2 runs (20 atoms): 49 to 111 s each on 16 vCPUs (AMD EPYC).", "r²SCAN, HSE06, dielectric-dependent hybrid and spin–orbit levels of a strained layer in the DFT code, 2 runs (20 atoms): 130 to 204 s each on 16 vCPUs (AMD EPYC, Intel Xeon).", "r²SCAN relaxation of the superlattice (120 atoms): 312 s on 16 vCPUs (AMD EPYC)."]}